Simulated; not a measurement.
{"formula": "CaY2Ag2Al7", "space_group": "R-3m", "property": "Bader charges", "method": {"name": "r²SCAN, with Bader's analysis of the density", "program": "our DFT code", "known_error": "In our tests on over 100 crystals, our DFT code's and VASP's mean charges of an element differed by 0.01 e in the median, and by about 0.3 e at most, in perchlorates, where our DFT code's match a calculation with all the electrons."}, "notes": ["Sites are numbered by element in the order of the structure's list, and are given only where an element's atoms differ by 0.05 e or more.", "A Bader charge is not an oxidation state: in a salt it's usually smaller, and in an alloy it also counts how the atoms share the space.", "Our own script averages the atoms' charges, and gives any maximum of the density on a bond between two like atoms of a non-metal or metalloid to those atoms.", "Electrons between the atoms, as in an electride, count as an atom's unless the density has a maximum there."], "values": {"mean_charges_e": {"Ca": 1.39, "Y": 1.42, "Ag": -1.39, "Al": -0.21}, "charges_of_unlike_sites_e": {"Al1": -0.28, "Al2": -0.2}, "mean_basin_volumes_Å3": {"Ca": 14.5, "Y": 17.0, "Ag": 25.6, "Al": 19.4}}, "structure": {"cell": {"a": 5.566, "c": 26.355}, "sites": [["Ca", "3a", 0, 0, 0], ["Y", "6c", 0, 0, 0.1429], ["Ag", "6c", 0, 0, 0.3356], ["Al", "3b", 0, 0, 0.5], ["Al", "18h", 0.1628, 0.8372, 0.2498]], "relaxed_in": "r²SCAN", "starting_structure": "a calculated one from the Open Quantum Materials Database"}, "ground_state": {"method": "r²SCAN", "program": "our DFT code", "energy_above_hull_meV_per_atom": 0, "magnetic_order": "none"}, "run_times": {"this_property": ["Our DFT code, r²SCAN single point with Bader charges (12 atoms, 392 k-points): 21 s on 4 vCPUs (AMD EPYC)."]}}